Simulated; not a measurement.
{"formula": "KIO3", "space_group": "R3m", "property": "spontaneous polarisation and its reversal", "method": {"name": "r²SCAN, with a search for a non-polar structure from which the Berry phase could be followed, at 0 K", "program": "The DFT code, with our own scripts for that search", "known_error": "In our tests on eight crystals a second program repeated the reference's energy within about 4 meV per atom, but those references all had sound paths to their crystals, and lay less than 200 meV per atom above them."}, "notes": ["The reference was relaxed with its symmetry held, and is given with its own axes, origin and order of sites.", "The search went on to far references, which take a large shear, or a shift of over 1.2 Å for some atom or 0.56 Å as a root mean square.", "References were sought only in the crystal's primitive cell. An antipolar order that needs a larger cell wasn't tried, and could lie far lower, even below the crystal.", "The values leave out spin–orbit coupling.", "The remaining notes are on the crystal's structure and ground state.", "The gap in r²SCAN is typically 20 to 30% too narrow, by our tests.", "With spin–orbit coupling a gap in r²SCAN is usually too narrow, so it needn't be nearer the real one than the gap without."], "caution": "Some of these results are doubtful; see the notes after them.", "values": {"spontaneous_polarisation_μC_per_cm2": null, "switching_barrier_upper_bound_meV_per_atom": null, "polar_well_depth_upper_bound_meV_per_atom": null, "ideal_switching_field_upper_bound_MV_per_cm": null, "reference_energy_above_the_crystal_meV_per_atom": 231, "reference_structure": {"space_group": "Pm-3m", "cell": {"a": 4.159}, "sites": [["K", "1a", 0, 0, 0], ["I", "1b", 0.5, 0.5, 0.5], ["O", "3c", 0, 0.5, 0.5]]}}, "structure": {"cell": {"a": 6.24, "c": 7.95}, "sites": [["K", "3a", 0, 0, 0], ["I", "3a", 0, 0, 0.5043], ["O", "9b", 0.1484, 0.8516, 0.3963]], "relaxed_in": "r²SCAN", "starting_structure": "a calculated one from the Materials Project"}, "ground_state": {"method": "r²SCAN", "program": "dft", "energy_above_hull_meV_per_atom": 8, "magnetic_order": "none"}, "notes_on_the_results": {"notes": ["No polarisation or barrier is given. The reference is a non-polar structure halfway to the reversed crystal, but it has no gap, or one under 0.15 eV, in r²SCAN (whose gaps are usually too narrow). Each atom is taken straight to a nearby place of its kind in the reversed copy, so routes on which a group turns far, and most on which layers slide, aren't tried.", "With no path to it, a reference this high says little of how firmly the crystal is polar, and no depth is given for the polar well.", "A far one, in space group Cmmm, lies 576 meV per atom above the crystal. It gives no polarisation, since it has no gap, or one under 0.15 eV, in r²SCAN (whose gaps are usually too narrow).", "The remaining notes are on the crystal's structure and ground state.", "The crystal lies 8 meV per atom above another structure of this formula, one from the Materials Project in space group P1."]}, "run_times": {"this_property": ["r²SCAN relaxation, 3 runs (5 atoms): from 12 s (500 k-points, 4 steps) to 20 s (96 k-points, 10 steps) on 4 vCPUs (Intel Xeon), summing to 46 s.", "r²SCAN relaxation, 3 runs (5 atoms): from 9 s (1,372 k-points, 4 steps) to 16 s (972 k-points, 6 steps) on 16 vCPUs (Intel Xeon), summing to 36 s.", "Together these used 13 vCPU-minutes."]}}